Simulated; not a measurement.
{"formula": "CaPd2Al3", "space_group": "P6/mmm", "property": "relaxed structure and formation energy", "method": {"name": "r²SCAN", "program": "dft", "known_error": "On alloys and other crystals with few anions or none in our tests, it missed measured formation enthalpies by 0.05 eV per atom and volumes by 1.5% on average."}, "notes": ["A learned potential took the relaxation's first steps, and DFT finished it. No distortion of lower symmetry was looked for, except any that an order of spins or orbitals brings, so the crystal may be unstable against one.", "The hull is built from a list of measured and predicted phases of these elements, in the same method. Most of those were relaxed by a learned potential and then loosely by DFT, which in a few left the potential's cell as it was.", "In our tests the cohesive energies of 22 transition metals missed by 0.4 eV per atom on average, and a compound carries its elements' errors in proportion.", "The states at the Fermi level are averaged over about 0.1 eV.", "A label such as Ca1 counts that element's sites, in the structure's order.", "The formation energy is relative to fcc Ca, fcc Pd (ferromagnetic in r²SCAN, unlike the real metal; the moments lower it by about 10 meV per atom) and fcc Al.", "Our list of phases has no other structure of this formula, so none was compared."], "structure": {"cell": {"a": 9.362, "c": 4.237}, "sites": [["Ca", "1a", 0, 0, 0], ["Ca", "2d", "1/3", "2/3", 0.5], ["Pd", "6l", 0.1833, 0.3666, 0], ["Al", "3f", 0.5, 0, 0], ["Al", "6k", 0.3036, 0, 0.5]], "relaxed_in": "r²SCAN", "before_relaxation": {"source": "a measured one from the Crystallography Open Database", "space_group": "P6/mmm", "cell": {"a": 9.363, "c": 4.24}, "sites": [["Ca", "1a", 0, 0, 0], ["Ca", "2d", "1/3", "2/3", 0.5], ["Pd", "6l", 0.1836, 0.3672, 0], ["Al", "3f", 0.5, 0, 0], ["Al", "6k", 0.302, 0, 0.5]]}}, "values": {"formation_energy_eV_per_atom": -0.808, "energy_above_hull_meV_per_atom": 0, "cohesive_energy_eV_per_atom": 4.32, "band_gap_eV": 0.0, "states_at_fermi_level_per_eV_per_atom": 0.34, "unenhanced_sommerfeld_coefficient_mJ_per_K2_per_mol_of_atoms": 0.8, "density_g_per_cm3": 5.17, "volume_Å3_per_atom": 17.87, "magnetic_order": "none", "dimensions_of_bonding": 3, "is_polar": false, "nearest_neighbours_Å": {"Pd–Al": 2.58, "Ca–Pd": 2.97}, "neighbours": {"Ca1": "6 Pd at 2.97 Å and 12 Al at 3.55 Å", "Ca2": "6 Pd at 3.23 Å and 12 Al (6 at 3.27 and 6 at 3.43 Å)", "Pd": "6 Al (2 at 2.58 and 4 at 2.60 Å), 2 Pd at 2.97 Å and 3 Ca (1 at 2.97 and 2 at 3.23 Å)", "Al1": "4 Pd at 2.58 Å, 4 Al at 2.80 Å and 4 Ca at 3.43 Å", "Al2": "4 Pd at 2.60 Å, 4 Al (2 at 2.80 and 2 at 2.84 Å) and 4 Ca (2 at 3.27 and 2 at 3.55 Å)"}, "lowest_mixture_of_other_formulas": [{"formula": "CaPdAl2", "space_group": "Cmcm", "share_of_atoms": 0.667, "formation_energy_eV_per_atom": -0.702, "structure_is_by_analogy": true}, {"formula": "PdAl", "space_group": "P2_13", "share_of_atoms": 0.333, "formation_energy_eV_per_atom": -0.926, "structure_is_from": "the Materials Project"}], "energy_above_that_mixture_meV_per_atom": -31}, "measured": ["Measured at 293 K: a = 9.363 Å and c = 4.240 Å (source paper unknown; COD 1552428). The relaxed volume is 0.1% smaller. In the measured cell, the relaxed fractional coordinates put every atom within 0.02 Å of its measured place.", "Measured: volume 17.88 Å³/atom (293 K, diffraction)."], "notes_on_the_results": {"notes": ["The relaxed crystal is itself among the listed phases, and the Materials Project or the COD lists a sample in its space group.", "No lower state came from starting with parallel spins."]}, "run_times": {"relaxation_and_ground_state": ["r²SCAN single point, 5 runs (18 atoms): from 13 s (144 k-points, light settings) to 76 s (144 k-points, spin-polarised, light settings) on 4 vCPUs, summing to 3.4 min.", "r²SCAN relaxation (18 atoms, 144 k-points, 4 steps): 24 s on 16 vCPUs (Intel Xeon).", "r²SCAN single point with band energies (18 atoms, 225 k-points, bands at 92 k-points): 12 s on 16 vCPUs (AMD EPYC).", "Together these used 23 vCPU-minutes."]}}